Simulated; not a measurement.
{"title": "The residual resistivity of TiSi2 (C54) with F on sites of Si, 6.2 for each 100 of all its sites, which is 9% of its Si sites", "composition, at.%": {"Ti": 33.3, "Si": 60.5, "F": 6.2}, "the perfect crystal": "TiSi2 (C54), Fddd (70)", "series": ["The residual resistivity of TiSi2 (C54) with F on sites of Si", "The residual resistivity of TiSi2 (C54) with defects, about 6 for each 100 of all the crystal's sites", "The residual resistivity of silicides with F on sites of Si, about 6 for each 100 of all the crystal's sites"], "method": "The Kubo–Greenwood formula, summed by our own script on the levels and velocities of plane-wave PAW DFT in VASP 6.6.1, in r²SCAN, PBEsol and LDA, all on structures that PBEsol relaxed at 520 eV on 2×2×2 k-points. Each method has one self-consistent run on each cell, on 8 other inequivalent k-points, at 400 eV, with a Gaussian smearing of 0.1 eV and the PBE PAW datasets F, Si and Ti_pv. The runs have no spin, and no moments were tried. A periodic cell conducts perfectly by itself, so each one's conductivity, as a mean over directions, was summed with an added scattering rate η of 0.1 to 0.5 eV (a Lorentzian's half width), and fitted to 1/(ρ + aη) + cη. The result is the cells' mean ρ, and the extrapolation is our own. The atoms are at rest, so it leaves out phonons, as well as grain boundaries, surfaces, spin–orbit coupling and localisation beyond the cell.", "structures found by": "Three supercells of different shapes each had 70 Ti and 140 Si sites. In each, 13 random Si atoms were replaced by F. Each cell was shaken and relaxed on the learned potential PET-MAD, and PBEsol then relaxed its atoms and its cell. The disorder is frozen in, and wasn't annealed. We didn't calculate whether the crystal would hold so much, or would hold it in this form, so a real film may instead have other defects, clusters or a second phase.", "our tests": "We compared about 680 of our results with about 3 defects for each 100 sites, in PBEsol, with the dilute limit by another method and program, which they needn't match exactly. In hosts with ample carriers, about 530 defects with no spin gave a median of 0.99 times that limit, with four fifths between 0.78 and 1.22 times, and all between 0.3 and 2.5. Another 70 weak scatterers, whose limit is under 5 µΩ·cm, gave 0.8 to 2.3 times, and 34 that were run with spin 0.2 to 1.9. In semimetals and other hosts with few carriers, 46 gave 0.1 to 3.3 times. That leaves out the cases that we call unresolved and ten whose guests lay in another place, and no larger amount was compared. The functionals share these errors, so their spread is no bound on them.", "lab check": "This method narrowly passed its lab check on crystals. r²SCAN (or PBEsol, for three with moments) was off by a factor of 1.32 on average, where our limit for passing is 1.35, against the measured residual resistivities of 21 crystals with 2 to 26% of vacancies or solutes. It gave 0.6 to 1.3 times the measured value, but 3.5 times for one nitride whose perfect crystal is unstable. It put in the right order all ten pairs that differ only in amount, and whose measured values differ by over 20%. None had interstitials or exchanged atoms, and none was of NiAl, TiN, Ru, Mo, Rh or Ir.", "doubts": ["Some of these results are doubtful; see the notes after them."], "results": {"r²SCAN": {"the residual resistivity, in µΩ·cm": 142, "the same from each cell alone, µΩ·cm": [142, 137, 149], "the same from η of 0.2 to 0.6 eV, µΩ·cm": 143, "the same for the perfect crystal, which should give zero, µΩ·cm": 1.1, "states at the Fermi level, per eV and atom": 0.41, "the perfect crystal's states there": 0.36}, "PBEsol": {"the residual resistivity, in µΩ·cm": 140, "the same from each cell alone, µΩ·cm": [140, 134, 146], "the same from η of 0.2 to 0.6 eV, µΩ·cm": 141, "the same for the perfect crystal, which should give zero, µΩ·cm": 1.4, "states at the Fermi level, per eV and atom": 0.45, "the perfect crystal's states there": 0.39}, "LDA": {"the residual resistivity, in µΩ·cm": 141, "the same from each cell alone, µΩ·cm": [140, 135, 146], "the same from η of 0.2 to 0.6 eV, µΩ·cm": 141, "the same for the perfect crystal, which should give zero, µΩ·cm": 1.4, "states at the Fermi level, per eV and atom": 0.46, "the perfect crystal's states there": 0.4}}, "the methods' range, as % of their mean": 1, "the resistivity over the number of defects for each 100 of all the sites, µΩ·cm": {"r²SCAN": 23, "PBEsol": 23, "LDA": 23}, "each element's rough share of the states at the Fermi level within the atoms' spheres, in r²SCAN, %": {"Ti": 81, "Si": 17, "F": 2}, "the relaxed cells, in PBEsol": {"density, g/cm³": 4.07, "the perfect crystal's density, g/cm³": 4.18, "swelling over the perfect crystal with as many sites, % by volume (unsure by 0.5 points or more)": 0.9, "the largest principal strain of any cell against the perfect crystal, at equal volumes, % (unsure by up to 2 points)": 0.7, "rms move of the atoms from their sites, Å": 0.25, "shortest and typical distance from an atom of the first element to the nearest of the second, Å": {"F–F": [2.34, 2.51], "F–Ti": [1.95, 2.03], "F–Si": [2.36, 2.65], "Ti–Ti": [2.73, 3.13], "Ti–Si": [2.46, 2.53], "Si–Si": [2.34, 2.48]}}, "the first cell": {"vectors, Å": [[-4.771, -12.22, 4.285], [4.773, 4.072, 12.854], [-11.958, 8.161, 4.289]], "atoms, Å": [["F", -3.66, -8.37, 6.4], ["F", -4.28, -0.68, 6.05], ["F", -0.06, 1.65, 8.45], ["F", -6.21, 4.18, 7.39], ["F", -7.67, -1.03, 12.35], ["F", -5.17, -1.14, 16.8], ["F", -7.74, 5.25, 8.95], ["F", -10.16, -3.01, 10.41], ["F", -11.35, -0.98, 10.27], ["F", -9.37, 0.04, 10.99], ["F", -6.6, 7.05, 10.22], ["F", -5.14, 1.23, 17.4], ["F", -12.67, -0.79, 15.4], ["Si", -15.5, -3.28, 10.69], ["Si", -14.37, -2.6, 12.87], ["Si", -2.38, -5.43, 8.56], ["Si", -3.53, -3.41, 6.45], ["Si", -2.39, -2.68, 8.56], ["Si", -2.45, 2.78, 8.57], ["Si", -1.56, 0.39, 6.15], ["Si", -1.24, 3.43, 6.41], ["Si", -4.74, -5.39, 12.85], ["Si", -3.52, -7.54, 10.67], ["Si", -3.55, -4.82, 10.71], ["Si", -2.37, -6.85, 12.85], ["Si", -2.32, -1.36, 12.82], ["Si", -1.18, -3.38, 10.71], ["Si", -1.13, -0.7, 10.69], ["Si", 0.02, -2.76, 12.86], ["Si", 0.02, 2.73, 12.85], ["Si", 1.3, 0.68, 10.83], ["Si", 1.23, 3.37, 10.75], ["Si", 2.42, 1.34, 12.9], ["Si", -2.37, -5.38, 17.14], ["Si", -1.16, -7.42, 15.01], ["Si", -1.16, -4.77, 15.02], ["Si", -4.73, -10.86, 4.3], ["Si", -4.74, -5.42, 4.3], ["Si", 1.2, -3.38, 15.0], ["Si", 1.23, -0.69, 15.02], ["Si", -2.35, -6.82, 4.24], ["Si", -2.24, -1.37, 4.26], ["Si", -1.16, -3.35, 2.18], ["Si", -1.16, -0.66, 2.14], ["Si", -11.89, 5.43, 8.56], ["Si", -4.84, -9.51, 8.71], ["Si", -6.03, 1.4, 6.36], ["Si", -4.71, 1.29, 8.52], ["Si", -9.49, -5.29, 12.73], ["Si", -3.49, 4.78, 6.43], ["Si", -8.23, -4.88, 10.71], ["Si", -2.31, 5.42, 8.58], ["Si", -5.94, -3.34, 10.76], ["Si", -5.85, -0.66, 10.54], ["Si", -4.81, -2.7, 12.9], ["Si", -4.76, 2.75, 12.83], ["Si", -3.52, 0.69, 10.7], ["Si", -3.51, 3.33, 10.73], ["Si", -2.34, 1.33, 12.82], ["Si", -2.37, 6.81, 12.84], ["Si", -1.14, 4.77, 10.7], ["Si", -5.94, -4.76, 14.99], ["Si", 0.02, 5.4, 12.84], ["Si", -3.57, -3.34, 14.99], ["Si", -3.43, -0.69, 14.86], ["Si", -2.47, -2.67, 17.12], ["Si", -7.18, -1.36, 4.23], ["Si", -1.16, 0.72, 15.0], ["Si", -1.21, 3.36, 14.97], ["Si", -4.77, -2.83, 4.25], ["Si", -4.79, 2.75, 4.28], ["Si", -3.6, 0.7, 2.12], ["Si", -8.38, -8.86, 6.42], ["Si", -2.45, 1.39, 4.18], ["Si", -7.11, -5.39, 8.55], ["Si", -6.1, -7.36, 6.4], ["Si", -5.91, -4.77, 6.43], ["Si", -4.8, -6.84, 8.59], ["Si", -4.68, -1.3, 8.57], ["Si", -8.51, 4.78, 6.25], ["Si", -8.26, 7.41, 6.52], ["Si", -11.88, -1.42, 12.88], ["Si", -9.67, -2.83, 13.05], ["Si", -9.59, 2.72, 12.89], ["Si", -8.38, 3.24, 10.85], ["Si", -7.19, 1.5, 12.79], ["Si", -7.19, 6.83, 12.95], ["Si", -5.78, 4.6, 10.85], ["Si", -4.76, 5.49, 12.86], ["Si", -9.54, -1.33, 17.24], ["Si", -8.4, -3.34, 15.02], ["Si", -8.34, -0.68, 15.21], ["Si", -7.24, -2.83, 17.18], ["Si", -7.25, 2.87, 17.13], ["Si", -6.15, 0.68, 14.75], ["Si", -5.95, 3.31, 14.98], ["Si", -9.58, 2.77, 4.27], ["Si", -3.59, 4.76, 14.96], ["Si", -3.57, 7.43, 15.0], ["Si", -7.21, 1.32, 4.25], ["Si", -11.92, -5.43, 8.69], ["Si", -10.7, -7.38, 6.41], ["Si", -10.75, -4.83, 6.65], ["Si", -9.55, -6.85, 8.63], ["Si", -9.32, -1.25, 8.3], ["Si", -8.21, -3.4, 6.6], ["Si", -8.23, -0.59, 6.28], ["Si", -7.08, -2.68, 8.65], ["Si", -7.47, 2.47, 8.77], ["Si", -13.13, 0.86, 10.66], ["Si", -1.17, -4.79, 6.45], ["Si", -11.97, 1.1, 12.87], ["Si", 0.03, -1.38, 8.6], ["Si", -10.72, 4.74, 10.72], ["Si", -10.81, 7.43, 10.76], ["Si", -9.56, 5.42, 12.87], ["Si", 2.4, 2.77, 8.69], ["Si", -8.52, 9.02, 10.73], ["Si", -7.12, 9.31, 12.9], ["Si", 0.0, -5.42, 12.86], ["Si", -10.63, 0.85, 15.01], ["Si", -10.77, 3.4, 15.02], ["Si", -9.53, 1.39, 17.14], ["Si", -9.56, 6.83, 17.17], ["Si", -8.37, 4.78, 15.01], ["Si", -8.35, 7.44, 15.04], ["Si", -7.19, 5.44, 17.13], ["Si", -7.16, 10.91, 17.17], ["Si", -5.96, 8.82, 15.03], ["Si", -10.74, -0.71, 19.33], ["Si", -9.6, 5.45, 4.26], ["Si", -14.28, -1.35, 8.52], ["Si", -8.39, 0.63, 19.19], ["Si", -13.16, -0.69, 6.42], ["Si", -12.04, -2.85, 8.31], ["Si", -11.93, 2.72, 8.62], ["Si", -10.74, 0.7, 6.38], ["Si", -10.78, 3.39, 6.47], ["Si", -9.6, 1.23, 8.49], ["Si", -9.64, 7.05, 8.6], ["Ti", -1.17, -6.19, 10.69], ["Ti", -2.51, -8.18, 8.33], ["Ti", -1.1, 2.0, 10.62], ["Ti", -2.32, 0.04, 8.57], ["Ti", -3.54, -6.1, 14.99], ["Ti", 0.02, 3.96, 8.57], ["Ti", -1.15, -2.03, 15.01], ["Ti", -2.37, -4.07, 12.86], ["Ti", -3.56, -2.02, 2.17], ["Ti", 0.03, -0.01, 12.88], ["Ti", -5.96, -10.14, 6.42], ["Ti", 2.41, 4.08, 12.86], ["Ti", -3.57, -6.2, 6.43], ["Ti", -4.71, -8.14, 4.38], ["Ti", -1.11, -2.12, 6.45], ["Ti", -2.35, -4.04, 4.31], ["Ti", 0.99, 1.92, 6.6], ["Ti", 0.04, 0.05, 4.25], ["Ti", -3.55, 6.09, 10.68], ["Ti", -4.67, 4.14, 8.6], ["Ti", -5.94, -1.95, 15.11], ["Ti", -7.16, -4.04, 12.87], ["Ti", -3.58, 1.99, 14.96], ["Ti", -4.77, 0.0, 12.8], ["Ti", -1.19, 6.11, 14.98], ["Ti", -2.36, 4.07, 12.84], ["Ti", -8.36, -6.06, 6.46], ["Ti", -4.77, -4.07, 17.13], ["Ti", -5.89, -1.97, 6.41], ["Ti", -7.17, -4.07, 4.3], ["Ti", -3.53, 2.04, 6.39], ["Ti", -4.83, -0.02, 4.27], ["Ti", -5.93, -6.12, 10.71], ["Ti", -7.17, -8.15, 8.55], ["Ti", -3.58, -2.04, 10.73], ["Ti", -4.76, -4.04, 8.59], ["Ti", -10.81, -1.83, 15.15], ["Ti", -11.98, -4.02, 13.0], ["Ti", -8.35, 2.06, 15.0], ["Ti", -9.48, -0.08, 12.95], ["Ti", -5.97, 6.09, 15.03], ["Ti", -7.16, 4.15, 12.88], ["Ti", -8.33, -2.05, 19.33], ["Ti", -4.76, 8.15, 12.89], ["Ti", -10.68, -2.09, 6.31], ["Ti", -6.9, 0.02, 17.19], ["Ti", -8.45, 2.11, 6.41], ["Ti", -4.79, 4.08, 17.09], ["Ti", -5.97, 5.93, 6.5], ["Ti", -7.15, 4.05, 4.26], ["Ti", -8.47, -2.0, 10.77], ["Ti", -9.55, -3.95, 8.73], ["Ti", -5.93, 1.98, 10.68], ["Ti", -7.08, 0.02, 8.42], ["Ti", 1.22, -2.04, 10.73], ["Ti", -11.93, 4.08, 12.86], ["Ti", -8.32, 10.18, 15.04], ["Ti", -9.55, 8.19, 12.88], ["Ti", -10.73, 2.03, 19.27], ["Ti", -11.92, -0.03, 17.15], ["Ti", -13.11, 2.05, 6.45], ["Ti", -9.56, 4.09, 17.15], ["Ti", -10.7, 6.17, 6.44], ["Ti", -7.18, 8.16, 17.17], ["Ti", -12.96, -2.05, 10.65], ["Ti", -14.3, -4.07, 8.6], ["Ti", -10.71, 1.88, 10.76], ["Ti", -11.91, -0.09, 8.55], ["Ti", -8.34, 6.1, 10.69], ["Ti", -9.47, 4.13, 8.61]]}, "notes_on_the_results": {"doubts": ["In the relaxation up to 11 of a cell's atoms on sites moved by over 0.6 Å, so many of its defects may have changed their form, and the name says only how they began."]}, "run_times": ["relaxations with the learned potential PET-MAD, and not DFT, 4 runs (210 atoms): 32 to 123 s each on 4 vCPUs (Intel Xeon).", "PBEsol relaxation, in VASP, 11 runs (210 atoms): 850 to 9,512 s each on 32 vCPUs (AMD EPYC, Intel Xeon).", "r²SCAN single point with optical matrix elements, in VASP, 6 runs (210 atoms): 1,376 to 3,013 s each on 32 vCPUs (AMD EPYC, Intel Xeon).", "PBEsol single point with optical matrix elements, in VASP, 6 runs (210 atoms): 994 to 2,632 s each on 32 vCPUs (AMD EPYC, Intel Xeon).", "LDA single point with optical matrix elements, in VASP, 6 runs (210 atoms): 929 to 3,054 s each on 32 vCPUs (AMD EPYC, Intel Xeon)."]}